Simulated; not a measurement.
{"formula": "CoSn2F11", "space_group": "Ibam", "property": "relaxed structure and formation energy", "method": {"name": "r²SCAN+U (U = 2.3 eV on Co)", "program": "dft", "known_error": "On oxides and halides with a U in our tests, it missed measured formation enthalpies by 0.03 eV per atom and volumes by 1% on average. Its competing phases and elements may have used any of our builds. Put on one zero, their energies agreed within 0.13 meV per atom in nine of ten, but about one magnetic run in fifty ended in another state."}, "notes": ["A learned potential took the relaxation's first steps, and DFT finished it. No distortion of lower symmetry was looked for, except any that an order of spins or orbitals brings, so the crystal may be unstable against one.", "The values with spin–orbit coupling rest on a further run, with no atom moved and the spins started along c. All the others leave it out.", "The hull is built from a list of measured and predicted phases of these elements, in the same method. Most of those were relaxed by a learned potential and then loosely by DFT, which in a few left the potential's cell as it was.", "The energies of the metals with a U, and of O₂, F₂ and Cl₂, each have a shift that is fitted to measured formation enthalpies.", "In our tests on fluorides of Cr and Co, the method favoured the metal's higher valence by about 0.2 eV per metal atom, which bears on the energy above the hull.", "A label such as F1 counts that element's sites, in the structure's order.", "The formation energy is relative to Co's fitted energy, grey Sn and F₂'s fitted energy.", "Our list of phases has no other structure of this formula, so none was compared.", "In our tests on five chlorides and bromides, the gap in r²SCAN with a U was up to 1.5 eV too narrow. We have tested no fluoride, whose gap may be several eV too narrow.", "r²SCAN+U can choose the wrong magnetic order, or give one to a crystal that really has none."], "caution": "Some of these results are doubtful; see the notes after them.", "structure": {"cell": {"a": 7.715, "b": 9.547, "c": 9.968}, "sites": [["Co", "4a", 0, 0, 0.25], ["Sn", "8j", 0.1189, 0.3081, 0], ["F", "4d", 0.5, 0, 0], ["F", "8j", 0.1396, 0.7166, 0], ["F", "16k", 0.079, 0.1322, 0.1287], ["F", "16k", 0.2166, 0.3889, 0.1604]], "relaxed_in": "r²SCAN+U (U = 2.3 eV on Co)", "before_relaxation": {"source": "a calculated one from the Alexandria database", "space_group": "Ibam", "cell": {"a": 7.931, "b": 9.773, "c": 10.139}, "sites": [["Co", "4a", 0, 0, 0.25], ["Sn", "8j", 0.1115, 0.3065, 0], ["F", "4d", 0.5, 0, 0], ["F", "8j", 0.1422, 0.7211, 0], ["F", "16k", 0.0775, 0.1247, 0.1274], ["F", "16k", 0.1978, 0.3784, 0.1655]]}}, "values": {"formation_energy_eV_per_atom": -2.376, "energy_above_hull_meV_per_atom": 118, "band_gap_eV": 1.47, "gap_is_direct": false, "least_direct_gap_eV": 1.49, "density_g_per_cm3": 4.57, "volume_Å3_per_atom": 13.11, "magnetic_order": "antiferromagnetic", "kind_of_order_is_decided_in_this_method": true, "net_moment_μB_per_formula_unit": 0.0, "formation_energy_with_spin_orbit_eV_per_atom": -2.372, "band_gap_with_spin_orbit_eV": 1.47, "dimensions_of_bonding": 3, "is_polar": false, "nearest_neighbours_Å": {"Co–F": 1.85, "Sn–F": 1.93}, "neighbours": {"Co": "8 F (4 at 1.85 and 4 at 2.59 Å)", "Sn": "7 F at 1.93 to 2.14 Å", "F1": "2 Sn at 2.05 Å (180° apart)", "F2": "2 Sn at 2.01 and 2.06 Å (162° apart)", "F3": "1 Co at 1.85 Å and 1 Sn at 2.14 Å (Co–F–Sn 167°)", "F4": "1 Sn at 1.93 Å and 1 Co at 2.59 Å (Sn–F–Co 141°)"}, "shortest_distances_of_other_pairs_Å": {"Co–Sn": 3.96}, "lowest_mixture_of_other_formulas": [{"formula": "SnF4", "space_group": "I4/mmm", "share_of_atoms": 0.714, "formation_energy_eV_per_atom": -2.639, "structure_is_from": "the Materials Project"}, {"formula": "CoF3", "space_group": "C2/c", "share_of_atoms": 0.286, "formation_energy_eV_per_atom": -2.131}], "energy_above_that_mixture_meV_per_atom": 118}, "notes_on_the_results": {"notes": ["Through its 8 F, Co shares corners with 8 Sn. Through its 7 F, Sn shares corners with 4 Co and 3 Sn.", "Occupations of the d shells' natural orbitals, out of 1 for each spin, with U = 2.3 eV on Co: Co, majority 0.99 × 5 and minority 0.99, 0.28, 0.19, 0.14, 0.10.", "The electrons with a U may settle in several states, and this is the lowest that a search found in this cell.", "The band gap is indirect, from Γ to the zone-boundary point k = (0, 0, 1). The least direct gap lies at Γ. Here k is in the reciprocal axes of the conventional cell."]}, "run_times": {"relaxation_and_ground_state": ["The learned potential PET-OMat, first guess at the structure, which DFT may not use (28 atoms): 14 s on 4 vCPUs (AMD EPYC).", "r²SCAN+U single point, 9 runs (28 atoms, spin-polarised): from 17 s (3×3×3 k-mesh) to 39 s (3×3×3 k-mesh, light settings) on 4 vCPUs (AMD EPYC), summing to 4.0 min.", "r²SCAN+U single point, 7 runs (spin-polarised): from 15 s (56 atoms, 12 k-points, light settings) to 43 s (28 atoms, 96 k-points) on 16 vCPUs (AMD EPYC), summing to 2.6 min.", "r²SCAN+U search for the lowest filling of the orbitals, 2 runs (28 atoms, 2×2×2 k-mesh, spin-polarised, light settings): 25 s to 1.7 min each on 4 vCPUs (AMD EPYC).", "r²SCAN+U relaxation (28 atoms, 3×3×3 k-mesh, spin-polarised, 8 steps): 22 s on 16 vCPUs (AMD EPYC).", "r²SCAN+U single point (28 atoms, 3×3×3 k-mesh, light settings): 20 s on 4 vCPUs (AMD EPYC).", "r²SCAN+U single point with band energies, 3 runs (28 atoms, spin-polarised): from 18 s (3×3×3 k-mesh, bands at 11 k-points) to 52 s (96 k-points, bands at 52 k-points) on 16 vCPUs (AMD EPYC), summing to 1.7 min.", "r²SCAN+U+SOC single point with band energies (28 atoms, 3×3×3 k-mesh, bands at 11 k-points): 31 s on 16 vCPUs (AMD EPYC).", "Together these used 1.8 vCPU-hours."]}}